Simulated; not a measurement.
{"material": "amorphous Hf₀.₉Ti₀.₁O₂ on monolayer MoS₂", "family": "amorphous insulators on monolayer channels", "design": {"channel": "MoS2", "host": "Hf", "guest": "Ti", "share": 0.1, "nitrogen": 0}, "what": "one periodic stack of amorphous Hf₀.₉Ti₀.₁O₂ and monolayer MoS₂, with two interfaces", "formula": "Hf33Mo12Ti4H8O78S24", "method": "A stack is periodic, with one perfect trigonal prismatic sheet of 12 formula units between the two faces of a film of the insulator. The film was melted and quenched alone by the learned potential PET-MAD, with every mass set to 25 u, and four hydrogens on each face, which extra anions balance (two H₂O in an oxide). Restraints kept it within 21 Å, the anions apart, and each hydrogen on an anion near its face. That potential, with D3's dispersion, laid the sheet on the film and set the stack's height. Then r²SCAN+rVV10 relaxed its atoms for up to about eight steps at Γ, and r²SCAN at one other k-point lined up the sheet and the film's middle by the potentials at their atoms. The insulator's edges are medians over 6 cells of the glass alone, which PET-MAD quenched and r²SCAN relaxed. They are from PBE0 with 1/ε∞ of exact exchange, in one snapshot of PET-MAD's zero-point and 300 K vibrations. The sheet is cut from the 2H crystal, as r²SCAN+rVV10 relaxes that. Its edges are the free sheet's in HSE06, each moved as spin–orbit coupling moves r²SCAN's. The code is our DFT code, but for the crystal, the spin–orbit shifts and the glass's ε∞, which are VASP's.", "check_against_measurements": {"summary": "This method failed its check, against 20 barriers for holes by photoemission on MoS₂ and WS₂ of one or more layers. A change of insulator was 1.31 eV off (root mean square), where 0.5 was allowed and predicting no change gives 1.28. The values were 1.0 eV off, and the worst, one each of TiO₂ and ZnO, 2.5 eV. Three changes of channel on silica were 0.95 eV off, against 0.57. Six conduction edges by internal photoemission were from 0.4 eV too low to 1.4 eV too high. These figures are from before hydrogen was tethered to the anions in the melt. The channel's gap, which the barrier for electrons subtracts, is unchecked, as are the density, the permittivity and the bonds.", "properties": {}}, "caveats": ["The barriers rest on the dipoles of the film's faces, which the potential and the assumed amount of hydrogen set, and the standard errors leave that out. The potential feels no long-range field, and nothing keeps a film unpolarised. So a stack's barriers are for the film's middle, between faces whose own can differ by 2 eV. An insulator that is grown on a sheet may meet it quite differently, and its screening of the sheet's gap isn't included.", "A stack has a gap if r²SCAN gives it over 0.3 eV at its one k-point. The others are averaged in, and the mean is unsound if they are the majority.", "By our own rule, a cell is partly crystallised if its cations' strongest Bragg peak is over half a perfect crystal's. Glassy ones have 0.15 to 0.4 of it, and some lie between.", "The hybrid's gaps of these glasses can miss those of real films by about 2 eV either way. Silica's is 9.9 eV against a measured 8.9 (Afanas'ev and Stesmans, 2000).", "The quick quench leaves defects in some films, such as molecules of water, or silicon with under four anions."], "against_photoemission": "This very pair wasn't compared. In the check's HfO₂ on multilayer MoS₂, the barrier for holes is 0.19 eV above the median of 2 series of measurements (whose values span 0.2 eV). This design may miss by another amount.", "this_stack": {"electron_barrier_ev": 2.014, "hole_barrier_ev": 1.718, "r2scan_gap_at_one_k_point_ev": 2.122}, "mean_of_all_stacks": {"electron_barrier_ev": 1.972, "hole_barrier_ev": 1.765, "percent_with_a_gap": 100.0}, "partly_crystallised": false, "strongest_bragg_peak_of_the_cations": 0.208, "closest_pair_across_without_hydrogen": {"atoms": "S–O", "angstrom": 2.92}, "hydrogens_on_no_anion": 0, "oxygens_with_two_or_more_hydrogens": 0, "quench_ps": 14.1, "structure_from_learned_potential": {"lattice_angstrom": [[11.0, 0.0, 0.0], [-5.5, 9.526, 0.0], [0.0, 0.0, 22.957]], "sites_fractional": [["Mo", 0.164, 0.6761, 0.0731], ["S", 0.8296, 0.3436, 0.0054], ["S", 0.8305, 0.3432, 0.1408], ["Mo", 0.3318, 0.0105, 0.0721], ["S", 0.9976, 0.6761, 0.0056], ["S", 0.9973, 0.6764, 0.1405], ["Mo", 0.1636, 0.1786, 0.0719], ["S", 0.8304, 0.8432, 0.0052], ["S", 0.832, 0.8451, 0.1411], ["Mo", 0.3312, 0.5108, 0.073], ["S", 0.9956, 0.1764, 0.0046], ["S", 0.9971, 0.1775, 0.1402], ["Mo", 0.4975, 0.8435, 0.073], ["S", 0.1645, 0.5101, 0.0051], ["S", 0.164, 0.5098, 0.1407], ["Mo", 0.4977, 0.3442, 0.0732], ["S", 0.1641, 0.0106, 0.0047], ["S", 0.1659, 0.0132, 0.1386], ["Mo", 0.6648, 0.6783, 0.0737], ["S", 0.3319, 0.3456, 0.0052], ["S", 0.3302, 0.3439, 0.1404], ["Mo", 0.831, 0.0102, 0.0728], ["S", 0.4983, 0.6772, 0.0056], ["S", 0.4973, 0.6773, 0.1409], ["Mo", 0.6642, 0.177, 0.073], ["S", 0.3301, 0.8423, 0.0052], ["S", 0.3306, 0.8444, 0.1406], ["Mo", 0.8306, 0.51, 0.0734], ["S", 0.4988, 0.1781, 0.005], ["S", 0.4974, 0.1768, 0.1404], ["Mo", 0.9968, 0.8431, 0.0727], ["S", 0.6649, 0.5127, 0.0065], ["S", 0.6642, 0.5109, 0.1413], ["Mo", 0.9969, 0.3432, 0.0726], ["S", 0.6645, 0.0105, 0.0054], ["S", 0.6646, 0.0105, 0.1406], ["Hf", 0.3468, 0.0308, 0.5871], ["O", 0.5348, 0.5527, 0.6872], ["O", 0.0883, 0.2392, 0.3843], ["Hf", 0.6668, 0.1988, 0.7127], ["Hf", 0.147, 0.5733, 0.472], ["O", 0.4689, 0.9549, 0.8821], ["Hf", 0.5157, 0.6454, 0.4609], ["O", 0.0509, 0.8409, 0.2529], ["Ti", 0.7563, 0.5698, 0.5438], ["Ti", 0.3089, 0.9964, 0.7211], ["O", 0.4115, 0.4362, 0.7885], ["Hf", 0.9723, 0.2446, 0.8311], ["O", 0.6923, 0.0787, 0.3283], ["O", 0.9479, 0.6536, 0.6569], ["O", 0.7815, 0.3521, 0.3871], ["O", 0.1206, 0.2431, 0.875], ["Hf", 0.8249, 0.4599, 0.8349], ["O", 0.1955, 0.0564, 0.3457], ["Hf", 0.2381, 0.4976, 0.5981], ["O", 0.3198, 0.5615, 0.4998], ["O", 0.991, 0.8744, 0.4173], ["O", 0.4901, 0.9925, 0.7428], ["O", 0.7873, 0.1082, 0.7159], ["O", 0.6397, 0.4774, 0.6101], ["Hf", 0.1896, 0.1418, 0.8269], ["O", 0.4115, 0.4257, 0.4363], ["O", 0.9593, 0.2838, 0.6333], ["Hf", 0.1623, 0.5923, 0.754], ["O", 0.6657, 0.9098, 0.5992], ["Hf", 0.8498, 0.0801, 0.5887], ["O", 0.2761, 0.7757, 0.4487], ["O", 0.8147, 0.0522, 0.8318], ["Hf", 0.2983, 0.2549, 0.3696], ["O", 0.8333, 0.0757, 0.4149], ["O", 0.2269, 0.8169, 0.7848], ["O", 0.3742, 0.2448, 0.8755], ["Hf", 0.9206, 0.1674, 0.3301], ["O", 0.1228, 0.9355, 0.5862], ["O", 0.8336, 0.4464, 0.5541], ["O", 0.0858, 0.9493, 0.8511], ["O", 0.9019, 0.6594, 0.3416], ["O", 0.947, 0.0218, 0.5277], ["O", 0.9274, 0.3777, 0.8696], ["O", 0.9086, 0.7324, 0.5136], ["O", 0.5452, 0.8436, 0.453], ["Hf", 0.5901, 0.6864, 0.6137], ["Hf", 0.4912, 0.8841, 0.6544], ["Ti", 0.4371, 0.9485, 0.4745], ["O", 0.3686, 0.7197, 0.7215], ["O", 0.9701, 0.0507, 0.6546], ["O", 0.9823, 0.5908, 0.7774], ["Hf", 0.5917, 0.1737, 0.3705], ["Hf", 0.323, 0.3329, 0.5123], ["O", 0.3072, 0.6252, 0.8167], ["O", 0.4781, 0.2577, 0.3539], ["O", 0.5535, 0.3287, 0.7087], ["Hf", 0.7369, 0.5464, 0.6923], ["Ti", 0.0509, 0.2413, 0.6957], ["O", 0.7017, 0.4845, 0.4739], ["O", 0.1154, 0.9202, 0.7237], ["Hf", 0.775, 0.9392, 0.7602], ["O", 0.4071, 0.694, 0.6112], ["Hf", 0.3139, 0.7676, 0.3595], ["O", 0.6825, 0.7164, 0.4067], ["O", 0.3189, 0.1242, 0.6644], ["O", 0.5963, 0.1534, 0.4593], ["O", 0.6797, 0.2734, 0.7953], ["O", 0.1756, 0.5615, 0.3821], ["O", 0.4513, 0.9349, 0.552], ["O", 0.9925, 0.3694, 0.4569], ["O", 0.8272, 0.1862, 0.5239], ["O", 0.2869, 0.9913, 0.4984], ["O", 0.8292, 0.9269, 0.3252], ["Hf", 0.9816, 0.5179, 0.3502], ["O", 0.1834, 0.1566, 0.4669], ["Hf", 0.4753, 0.6303, 0.7582], ["O", 0.7065, 0.5283, 0.7789], ["O", 0.2996, 0.3564, 0.2991], ["O", 0.1512, 0.7002, 0.3016], ["Hf", 0.0073, 0.9156, 0.324], ["Hf", 0.6656, 0.8976, 0.3731], ["O", 0.958, 0.3544, 0.3045], ["Hf", 0.9898, 0.8732, 0.6535], ["Hf", 0.4204, 0.8474, 0.8114], ["O", 0.1449, 0.315, 0.5417], ["O", 0.4095, 0.4705, 0.5846], ["Hf", 0.8411, 0.6677, 0.422], ["Hf", 0.0158, 0.7933, 0.7966], ["O", 0.7895, 0.7404, 0.6335], ["Hf", 0.078, 0.9453, 0.498], ["O", 0.3974, 0.236, 0.5657], ["O", 0.9109, 0.666, 0.8696], ["O", 0.4766, 0.7542, 0.3391], ["O", 0.3511, 0.137, 0.7788], ["Hf", 0.7945, 0.3333, 0.4771], ["O", 0.4304, 0.9724, 0.3823], ["Hf", 0.4244, 0.3379, 0.6471], ["O", 0.2311, 0.3408, 0.6668], ["O", 0.6305, 0.6583, 0.5286], ["O", 0.8651, 0.8137, 0.7501], ["Hf", 0.518, 0.3384, 0.802], ["O", 0.9715, 0.5806, 0.4386], ["O", 0.5591, 0.1006, 0.6394], ["O", 0.6181, 0.8108, 0.6987], ["O", 0.5889, 0.8035, 0.8071], ["O", 0.1435, 0.5437, 0.6679], ["O", 0.1092, 0.5585, 0.5592], ["O", 0.3026, 0.885, 0.6547], ["O", 0.0295, 0.1056, 0.274], ["Hf", 0.9585, 0.485, 0.6258], ["O", 0.802, 0.3957, 0.6847], ["Hf", 0.9983, 0.1892, 0.4668], ["O", 0.6435, 0.4139, 0.881], ["O", 0.0548, 0.3723, 0.7568], ["O", 0.0488, 0.1396, 0.7641], ["H", 0.1068, 0.9096, 0.2238], ["H", 0.1192, 0.7546, 0.2769], ["H", 0.1251, 0.1803, 0.2665], ["H", 0.2609, 0.4178, 0.2996], ["H", 0.6066, 0.3448, 0.9116], ["H", 0.8824, 0.6972, 0.9034], ["H", 0.551, 0.9994, 0.9063], ["H", 0.3728, 0.3078, 0.9044]]}, "structure_after_r2scan": {"lattice_angstrom": [[11.0, 0.0, 0.0], [-5.5, 9.526, 0.0], [0.0, 0.0, 22.957]], "sites_fractional": [["Mo", 0.1321, 0.7103, 0.0739], ["S", 0.7992, 0.3773, 0.006], ["S", 0.7997, 0.3781, 0.1422], ["Mo", 0.2992, 0.0441, 0.0737], ["S", 0.9652, 0.7111, 0.0063], ["S", 0.9637, 0.7087, 0.1412], ["Mo", 0.1327, 0.2114, 0.0735], ["S", 0.7993, 0.8778, 0.006], ["S", 0.7999, 0.8779, 0.1425], ["Mo", 0.2991, 0.5444, 0.0737], ["S", 0.9657, 0.2109, 0.0057], ["S", 0.9666, 0.2117, 0.1421], ["Mo", 0.4655, 0.8775, 0.0741], ["S", 0.1323, 0.5441, 0.0055], ["S", 0.1325, 0.5441, 0.142], ["Mo", 0.4656, 0.3778, 0.0741], ["S", 0.1325, 0.0443, 0.0056], ["S", 0.1331, 0.0452, 0.1414], ["Mo", 0.6326, 0.7115, 0.0743], ["S", 0.2995, 0.3779, 0.0055], ["S", 0.2988, 0.3778, 0.1419], ["Mo", 0.8, 0.0445, 0.0743], ["S", 0.4662, 0.7116, 0.0059], ["S", 0.4652, 0.7108, 0.1421], ["Mo", 0.633, 0.2113, 0.0745], ["S", 0.2984, 0.877, 0.0059], ["S", 0.2987, 0.8772, 0.142], ["Mo", 0.7978, 0.5435, 0.0737], ["S", 0.467, 0.2112, 0.0063], ["S", 0.4656, 0.211, 0.1422], ["Mo", 0.9657, 0.8778, 0.0741], ["S", 0.6317, 0.5453, 0.0061], ["S", 0.632, 0.5442, 0.1423], ["Mo", 0.966, 0.3777, 0.0739], ["S", 0.6333, 0.0448, 0.0066], ["S", 0.6328, 0.0441, 0.1423], ["Hf", 0.3523, 0.0212, 0.5864], ["O", 0.5465, 0.5466, 0.6847], ["O", 0.0997, 0.2305, 0.3849], ["Hf", 0.6707, 0.1895, 0.7117], ["Hf", 0.1612, 0.5675, 0.473], ["O", 0.4649, 0.9372, 0.8813], ["Hf", 0.5205, 0.6348, 0.4502], ["O", 0.0806, 0.8429, 0.2531], ["Ti", 0.7616, 0.5622, 0.5428], ["Ti", 0.3138, 0.9838, 0.7202], ["O", 0.4174, 0.4259, 0.7839], ["Hf", 0.9732, 0.2294, 0.8313], ["O", 0.7144, 0.0748, 0.3247], ["O", 0.9566, 0.6462, 0.6599], ["O", 0.7967, 0.3443, 0.3866], ["O", 0.1188, 0.2209, 0.8739], ["Hf", 0.8274, 0.4451, 0.8361], ["O", 0.2067, 0.0438, 0.3474], ["Hf", 0.2416, 0.4827, 0.6006], ["O", 0.3313, 0.5456, 0.4961], ["O", 0.0077, 0.8705, 0.4179], ["O", 0.4951, 0.9822, 0.7417], ["O", 0.7961, 0.1034, 0.7137], ["O", 0.6459, 0.4642, 0.6086], ["Hf", 0.1872, 0.1209, 0.8241], ["O", 0.4258, 0.4138, 0.4334], ["O", 0.9727, 0.2782, 0.6321], ["Hf", 0.1709, 0.5805, 0.755], ["O", 0.6725, 0.8985, 0.5963], ["Hf", 0.8556, 0.0706, 0.5877], ["O", 0.2965, 0.7692, 0.4472], ["O", 0.8143, 0.0397, 0.8289], ["Hf", 0.3101, 0.2419, 0.3715], ["O", 0.8425, 0.0733, 0.4161], ["O", 0.2303, 0.7996, 0.7828], ["O", 0.3714, 0.2377, 0.8735], ["Hf", 0.9369, 0.162, 0.3287], ["O", 0.129, 0.928, 0.587], ["O", 0.8458, 0.4429, 0.5538], ["O", 0.0859, 0.9294, 0.8487], ["O", 0.9205, 0.6591, 0.3415], ["O", 0.9591, 0.0183, 0.5277], ["O", 0.9257, 0.3592, 0.8713], ["O", 0.9181, 0.7261, 0.5132], ["O", 0.5696, 0.8477, 0.4613], ["Hf", 0.5962, 0.6758, 0.609], ["Hf", 0.4973, 0.8721, 0.6526], ["Ti", 0.4656, 0.9401, 0.4766], ["O", 0.3775, 0.7087, 0.7204], ["O", 0.9692, 0.0364, 0.6554], ["O", 0.9862, 0.5707, 0.778], ["Hf", 0.6105, 0.1658, 0.3696], ["Hf", 0.3376, 0.333, 0.5116], ["O", 0.3188, 0.6146, 0.8156], ["O", 0.4865, 0.237, 0.3538], ["O", 0.5603, 0.3196, 0.7082], ["Hf", 0.7418, 0.5367, 0.6923], ["Ti", 0.0531, 0.23, 0.6956], ["O", 0.7168, 0.4767, 0.472], ["O", 0.1212, 0.9112, 0.7235], ["Hf", 0.7873, 0.9327, 0.7562], ["O", 0.4121, 0.6819, 0.6103], ["Hf", 0.3292, 0.7506, 0.3614], ["O", 0.7086, 0.7216, 0.4095], ["O", 0.3281, 0.1145, 0.6643], ["O", 0.607, 0.1445, 0.4585], ["O", 0.6831, 0.2626, 0.7945], ["O", 0.1843, 0.5483, 0.383], ["O", 0.4602, 0.9245, 0.5537], ["O", 0.0055, 0.3642, 0.4588], ["O", 0.8355, 0.1806, 0.5243], ["O", 0.2934, 0.9773, 0.4989], ["O", 0.8423, 0.9221, 0.328], ["Hf", 0.996, 0.5116, 0.3499], ["O", 0.1987, 0.1529, 0.4666], ["Hf", 0.4874, 0.6232, 0.7561], ["O", 0.7117, 0.5171, 0.7788], ["O", 0.3095, 0.339, 0.2994], ["O", 0.1701, 0.6917, 0.3017], ["Hf", 0.0198, 0.906, 0.3243], ["Hf", 0.6821, 0.9009, 0.3768], ["O", 0.9748, 0.3497, 0.3037], ["Hf", 0.9921, 0.8612, 0.6534], ["Hf", 0.4293, 0.8359, 0.8101], ["O", 0.1555, 0.3079, 0.541], ["O", 0.4146, 0.4603, 0.586], ["Hf", 0.8579, 0.6649, 0.4231], ["Hf", 0.0205, 0.7741, 0.7936], ["O", 0.797, 0.7271, 0.6258], ["Hf", 0.0917, 0.941, 0.4985], ["O", 0.4026, 0.2265, 0.5652], ["O", 0.9186, 0.6526, 0.8684], ["O", 0.4837, 0.7082, 0.3629], ["O", 0.3554, 0.1249, 0.7787], ["Hf", 0.8081, 0.33, 0.4776], ["O", 0.4752, 0.9527, 0.3771], ["Hf", 0.4311, 0.3273, 0.6468], ["O", 0.2353, 0.3268, 0.6677], ["O", 0.6272, 0.6355, 0.5238], ["O", 0.8678, 0.7936, 0.7442], ["Hf", 0.5203, 0.3273, 0.8019], ["O", 0.9865, 0.574, 0.438], ["O", 0.5662, 0.0907, 0.6381], ["O", 0.6288, 0.8045, 0.6958], ["O", 0.599, 0.797, 0.8041], ["O", 0.1492, 0.5327, 0.6693], ["O", 0.1209, 0.55, 0.5596], ["O", 0.309, 0.8748, 0.6541], ["O", 0.044, 0.0969, 0.2738], ["Hf", 0.9671, 0.4811, 0.6264], ["O", 0.808, 0.3849, 0.6829], ["Hf", 0.012, 0.1853, 0.4676], ["O", 0.645, 0.404, 0.8812], ["O", 0.0625, 0.3579, 0.7579], ["O", 0.0421, 0.1167, 0.7635], ["H", 0.1449, 0.9168, 0.2276], ["H", 0.1408, 0.7495, 0.2775], ["H", 0.1407, 0.1718, 0.2674], ["H", 0.274, 0.4033, 0.2995], ["H", 0.6029, 0.339, 0.9131], ["H", 0.9005, 0.6915, 0.9027], ["H", 0.5318, 0.9922, 0.9108], ["H", 0.3632, 0.303, 0.8991]]}, "definitions": "The barrier for holes is the channel's valence edge less the insulator's, and that for electrons is the insulator's conduction edge less the channel's. By our own rule, the glass's valence edge passes over one filled level for every 20 anions, which in oxides usually puts it 0.2 to 0.7 eV under the highest, and with nitrogen can put it further. Its conduction edge passes over up to as many empty levels that are spread over fewer than ten atoms.", "run_times": ["r²SCAN and HSE06 on the channel in our DFT code, 2 runs (3 to 12 atoms): 8 to 30 s each on 16 vCPUs (AMD EPYC, Intel Xeon).", "melt, quench and vibrations of the glass with PET-MAD, 6 runs (99 atoms): 1,401 to 1,451 s each on 4 vCPUs (AMD EPYC).", "r²SCAN relaxation of the glass in our DFT code, 6 runs (99 atoms): 182 to 562 s each on 16 vCPUs (AMD EPYC).", "levels of the glass in our DFT code, once with HSE06 and twice with dielectric-dependent PBE0, 6 runs (99 atoms): 435 to 839 s each on 16 vCPUs (AMD EPYC, Intel Xeon).", "melt and quench of the film with PET-MAD, 16 runs (123 atoms): 1,902 to 2,553 s each on 4 vCPUs (AMD EPYC).", "relaxation of the sheet on the film with PET-MAD and D3, 16 runs (159 atoms): 427 to 635 s each on 4 vCPUs (AMD EPYC).", "r²SCAN+rVV10 relaxation of the stack in our DFT code, 16 runs (159 atoms): 98 to 175 s each on 16 vCPUs (AMD EPYC, Intel Xeon)."]}